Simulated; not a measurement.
{"formula": "Rb2PbZn2Se4", "space_group": "C2/m", "property": "Bader charges", "method": {"name": "r²SCAN+rVV10, with Bader's analysis of the density", "program": "our DFT code", "known_error": "In our tests on over 100 crystals, our DFT code's and VASP's mean charges of an element differed by 0.01 e in the median, and by about 0.3 e at most, in perchlorates, where our DFT code's match a calculation with all the electrons."}, "notes": ["A Bader charge is not an oxidation state: in a salt it's usually smaller, and in an alloy it also counts how the atoms share the space.", "Our own script averages the atoms' charges, and gives any maximum of the density on a bond between two like atoms of a non-metal or metalloid to those atoms.", "The values leave out spin–orbit coupling.", "The remaining notes are on the crystal's structure and ground state.", "Without spin–orbit coupling, the gap in r²SCAN+rVV10 of a compound of Pb, Bi or Po can be far wider than the real one, as it is in PbTe and Bi₂Te₃.", "With spin–orbit coupling a gap in r²SCAN+rVV10 is usually too narrow, so it needn't be nearer the real one than the gap without."], "values": {"mean_charges_e": {"Rb": 0.8, "Pb": 0.95, "Zn": 0.78, "Se": -1.03}, "mean_basin_volumes_Å3": {"Rb": 28.8, "Pb": 24.9, "Zn": 14.5, "Se": 36.0}}, "structure": {"cell": {"a": 16.161, "b": 4.181, "c": 8.104, "beta": 110.42}, "sites": [["Rb", "4i", 0.1279, 0, 0.5371], ["Pb", "2a", 0, 0, 0], ["Zn", "4i", 0.3276, 0, 0.0257], ["Se", "4i", 0.2079, 0, 0.1661], ["Se", "4i", 0.4714, 0, 0.2465]], "relaxed_in": "r²SCAN+rVV10", "starting_structure": "a calculated one from the Alexandria database"}, "ground_state": {"method": "r²SCAN+rVV10", "program": "our DFT code", "energy_above_hull_meV_per_atom": 20, "magnetic_order": "none"}, "run_times": {"this_property": ["Our DFT code, r²SCAN+rVV10 single point with Bader charges (9 atoms, 160 k-points): 46 s on 4 vCPUs (Intel Xeon)."]}}